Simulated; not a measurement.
{"formula": "EuNi2", "space_group": "Fd-3m", "property": "relaxed structure and formation energy", "method": {"name": "r²SCAN", "program": "dft", "known_error": "On alloys and other crystals with few anions or none in our tests, it missed measured formation enthalpies by 0.05 eV per atom and volumes by 1.5% on average. Its competing phases and elements may have used any of our builds. Put on one zero, their energies agreed within 0.13 meV per atom in nine of ten, but about one magnetic run in fifty ended in another state."}, "notes": ["A learned potential took the relaxation's first steps, and DFT finished it. No distortion of lower symmetry was looked for, except any that an order of spins or orbitals brings, so the crystal may be unstable against one.", "The hull is built from a list of measured and predicted phases of these elements, in the same method. Most of those were relaxed by a learned potential and then loosely by DFT, which in a few left the potential's cell as it was.", "In our tests the cohesive energies of 22 transition metals missed by 0.4 eV per atom on average, and a compound carries its elements' errors in proportion.", "The states at the Fermi level are averaged over about 0.1 eV.", "Our list of phases has no other structure of this formula, so none was compared.", "r²SCAN puts Eu's filled 4f levels too high, which narrows the gap of a compound of divalent Eu or closes it, and its volume can be 5% too small.", "r²SCAN can choose the wrong magnetic order in a metal."], "structure": {"origin_choice": 2, "cell": {"a": 7.216}, "sites": [["Eu", "8a", 0.125, 0.125, 0.125], ["Ni", "16d", 0.5, 0.5, 0.5]], "relaxed_in": "r²SCAN", "before_relaxation": {"source": "a calculated one from the Open Quantum Materials Database", "space_group": "Fd-3m", "origin_choice": 2, "cell": {"a": 7.091}, "sites": [["Eu", "8a", 0.125, 0.125, 0.125], ["Ni", "16d", 0.5, 0.5, 0.5]]}}, "values": {"formation_energy_eV_per_atom": -0.15, "energy_above_hull_meV_per_atom": 0, "cohesive_energy_eV_per_atom": 3.98, "band_gap_eV": 0.0, "states_at_fermi_level_per_eV_per_atom": 1.25, "unenhanced_sommerfeld_coefficient_mJ_per_K2_per_mol_of_atoms": 2.95, "density_g_per_cm3": 9.52, "volume_Å3_per_atom": 15.65, "magnetic_order": "ferrimagnetic", "kind_of_order_is_decided_in_this_method": true, "net_moment_μB_per_formula_unit": 6.73, "dimensions_of_bonding": 3, "is_polar": false, "nearest_neighbours_Å": {"Ni–Ni": 2.55, "Eu–Ni": 2.99}, "neighbours": {"Eu": "12 Ni at 2.99 Å and 4 Eu at 3.12 Å", "Ni": "6 Ni at 2.55 Å and 6 Eu at 2.99 Å [icosahedron]"}, "lowest_mixture_of_other_formulas": [{"formula": "Eu2Ni3", "space_group": "Cmce", "share_of_atoms": 0.556, "formation_energy_eV_per_atom": -0.147, "structure_is_by_analogy": true}, {"formula": "EuNi3", "space_group": "R-3m", "share_of_atoms": 0.444, "formation_energy_eV_per_atom": -0.147, "structure_is_by_analogy": true}], "energy_above_that_mixture_meV_per_atom": -3}, "notes_on_the_results": {"notes": ["The formation energy is relative to distorted bcc Eu (antiferromagnetic in r²SCAN) and ferromagnetic fcc Ni.", "The relaxed crystal is itself among the listed phases, one built by analogy."]}, "run_times": {"relaxation_and_ground_state": ["The learned potential PET-OMat, first guess at the structure, which DFT may not use (6 atoms): 11 s on 4 vCPUs (AMD EPYC).", "r²SCAN single point (6 atoms, 5×5×5 k-mesh, spin-polarised): 25 s on 4 vCPUs (Intel Xeon).", "r²SCAN relaxation (6 atoms, 432 k-points, spin-polarised, 5 steps): 18 s on 4 vCPUs (Intel Xeon).", "r²SCAN single point, 8 runs (spin-polarised): from 7 s (6 atoms, 432 k-points, light settings) to 50 s (12 atoms, 256 k-points, light settings) on 4 vCPUs (Intel Xeon), summing to 2.7 min.", "r²SCAN single point, 2 runs (spin-polarised): 24 s (12 atoms, 500 k-points) and 33 s (24 atoms, 108 k-points, light settings) on 16 vCPUs (Intel Xeon).", "r²SCAN single point with band energies (6 atoms, 1,024 k-points, bands at 96 k-points, spin-polarised): 23 s on 4 vCPUs (Intel Xeon).", "Together these used 31 vCPU-minutes."]}}